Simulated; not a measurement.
{"formula": "C6H6AgClO4", "space_group": "Cmcm", "property": "refractive index and optical absorption", "method": {"name": "r²SCAN+rVV10 by independent particles, moved to HSE06's gap, without excitons, local fields, phonons or spin–orbit coupling", "program": "dft", "known_error": "In our tests on 54 crystals with direct gaps over 1.2 eV, it missed the refractive index measured below the gap by 3% on average, while Abbe numbers were about a quarter too high, and absorption near the edge was often only half the measured."}, "notes": ["Local fields, which are strong in a molecule or a molecular ion, would lower the index most along its bonds, and can halve the birefringence, though they hardly changed a carbonate's.", "The remaining notes are on the crystal's structure and ground state.", "r²SCAN+rVV10 puts Cu's and Ag's filled d levels too high, so such a compound's gap is typically 0.6 to 1.1 eV too narrow, and can close."], "values": {"refractive_index_at_long_wavelengths": 1.82, "electronic_permittivity": 3.32, "refractive_index_at_589_nm": 1.87, "refractive_index_at_589_nm_by_polarisation": {"along a": 1.89, "along b": 1.78, "along c": 1.92}, "birefringence_at_long_wavelengths": 0.12, "birefringence_at_589_nm": 0.149, "abbe_number": 26, "onset_of_direct_absorption_at_1_per_μm_eV": 4.48, "onset_above_band_gap_eV": 0.17, "onset_of_direct_absorption_at_10_per_μm_eV": 4.65, "direct_absorption_at_589_nm_per_μm": 0, "efficiency_of_an_ideal_solar_cell_0.5_μm_thick_by_direct_absorption_percent": 0.0}, "structure": {"cell": {"a": 7.779, "b": 7.714, "c": 11.773}, "sites": [["Ag", "4c", 0, 0.0291, 0.25], ["H", "8e", 0.319, 0, 0], ["H", "16h", 0.1602, 0.2139, 0.6164], ["C", "8e", 0.1798, 0, 0], ["C", "16h", 0.0904, 0.1169, 0.5682], ["O", "8f", 0, 0.3329, 0.15], ["O", "8g", 0.1515, 0.5533, 0.25], ["Cl", "4c", 0, 0.4439, 0.25]], "relaxed_in": "r²SCAN+rVV10", "starting_structure": "a measured one from the Crystallography Open Database"}, "ground_state": {"method": "r²SCAN+rVV10", "program": "dft", "energy_above_hull_meV_per_atom": 669, "magnetic_order": "none"}, "notes_on_the_results": {"notes": ["Every transition is moved up by 0.98 eV, which makes the least direct gap 4.47 eV, as in HSE06. The band gap in HSE06 is 4.30 eV, and without phonons nothing is absorbed between the two.", "The transition across r²SCAN+rVV10's least direct gap, at Γ, is allowed: its Kane energy 2|p|²/m is 1.64 eV, as a mean over polarisations (0.00 along a, 0.00 along b and 4.9 along c).", "Some polarisation reaches 1 per μm at 4.47 eV, and at 5.13 eV all of them do, a spread of 0.65 eV. By axis, it is first reached at 5.01 eV along a, 5.13 eV along b and 4.47 eV along c.", "Up to 11 eV, the mean ε₂, smoothed, has peaks of 4.8 at 5.6 eV and 3.1 at 9.6 eV.", "The onsets share the error of HSE06's gap. In our tests on crystals other than halides to which it gave 4 to 6 eV, HSE06 missed 14 measured band gaps by 0.4 eV on average, nearly always too narrow, and 28 edges of absorption by as much, either way."]}, "run_times": {"this_property": ["HSE06 single point with band energies (36 atoms, 16 k-points, bands at 3 k-points): 23 s on 16 vCPUs (AMD EPYC).", "r²SCAN+rVV10 single point with independent-particle optics, 2 runs (36 atoms, 48 k-points): 14 s (1 k-point for the optics, 51 empty bands) and 2.8 min (87 empty bands) on 16 vCPUs (AMD EPYC).", "Together these used 54 vCPU-minutes."]}}